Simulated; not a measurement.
{"formula": "Mg(NH3)(H5BN)2", "space_group": "P2_1/c", "property": "surface energy and band edges", "of": {"face": "(0 0 1)", "termination": "H (out of 4 H), with B (out of HB) at 1.25 Å, H (out of NH) at 1.37 Å, half a plane of H at 1.59 Å, N (out of NH) at 1.82 Å, H (out of HB) at 1.99 Å, 2 H at 2.69 Å, NH at 3.02 Å, 3 H (out of 4 H) at 3.16 Å and H at 3.33 Å beneath it as cut"}, "method": {"name": "r²SCAN+rVV10 on a slab", "program": "dft"}, "notes": ["The cut isn't flat, but goes round some atoms.", "The cut breaks 5.7 H–Mg (1.99 to 2.08 Å) bonds per nm², for the two new faces together.", "The slab is bare and stoichiometric. A learned potential (PET-OMat) chose its cut and starting positions, from which r²SCAN+rVV10 relaxed it, with its middle held.", "The remaining notes are on the crystal's structure and ground state.", "The gap in r²SCAN+rVV10 is typically 20 to 30% too narrow, by our tests."], "caution": "Some of these results are doubtful; see the notes after them.", "structure": {"cell": {"a": 7.816, "b": 8.923, "c": 8.526, "beta": 95.29}, "sites": [["N", "4e", 0.0322, 0.0038, 0.2164], ["N", "4e", 0.3311, 0.6081, 0.9724], ["N", "4e", 0.414, 0.1241, 0.165], ["H", "4e", -0.0023, 0.0802, 0.1305], ["H", "4e", 0.0118, 0.0584, 0.318], ["H", "4e", 0.0577, 0.6995, 0.9955], ["H", "4e", 0.0583, 0.0788, 0.7943], ["H", "4e", 0.2197, 0.7175, 0.1868], ["H", "4e", 0.2608, 0.1561, 0.6718], ["H", "4e", 0.2448, 0.6492, 0.498], ["H", "4e", 0.3158, 0.507, 0.0253], ["H", "4e", 0.2743, 0.224, 0.3702], ["H", "4e", 0.3985, 0.1451, 0.0472], ["H", "4e", 0.4548, 0.6384, 0.0056], ["H", "4e", 0.4758, 0.1624, 0.8163], ["H", "4e", 0.4578, 0.6056, 0.3112], ["Mg", "4e", 0.2917, 0.5712, 0.7283], ["B", "4e", 0.2083, 0.7228, 0.0401], ["B", "4e", 0.3531, 0.2375, 0.7582]], "relaxed_in": "r²SCAN+rVV10", "starting_structure": "a calculated one from the Materials Project", "slab": {"atoms": 152, "thickness_A": 17.0, "surface_cell": {"a": 7.82, "b": 8.92, "gamma": 90.0}}}, "values": {"surface_energy_J_per_m2": null, "ionisation_energy_eV": null, "electron_affinity_eV": null}, "ground_state": {"method": "r²SCAN+rVV10", "program": "dft", "energy_above_hull_meV_per_atom": 13, "magnetic_order": "none"}, "notes_on_the_results": {"notes": ["More than 3.5 Å below the face, neighbouring atoms move 0.6 Å against each other as the slab relaxes, so it may no longer be a piece of this crystal. So its figures are unreliable, and none is given as a value."], "on_the_method": {"known_error": "None applies, since it gives no value."}}, "run_times": {"this_property": ["The learned potential PET-OMat, first guess at the structure, which DFT may not use (76 atoms): 19 s on 4 vCPUs (Intel Xeon).", "The learned potential PET-OMat, screening and relaxations of candidate slabs, 6 runs: from 9 s (at most 128 atoms) to 32 min (at most 200 atoms, 7 faces) on 16 vCPUs (AMD EPYC), summing to 50 min.", "r²SCAN+rVV10 relaxation in a fixed cell, 9 runs (cell with vacuum): from 51 s (228 atoms, 4 k-points, 5 steps) to 2.3 min (228 atoms, 4 k-points, 17 steps) on 16 vCPUs (Intel Xeon), summing to 13 min.", "r²SCAN+rVV10 single point, 15 runs: from 10 s (76 atoms, 3×3×3 k-mesh) to 58 s (228 atoms, 9 k-points, cell with vacuum) on 16 vCPUs (Intel Xeon), summing to 8.7 min.", "r²SCAN+rVV10 single point (76 atoms, 36 k-points): 11 s on 16 vCPUs (AMD EPYC).", "r²SCAN+rVV10 single point with band energies, 6 runs: from 8 s (76 atoms, 12 k-points, bands at 1 k-point) to 2.7 min (228 atoms, 6 k-points, bands at 17 k-points, cell with vacuum) on 16 vCPUs (Intel Xeon), summing to 8.7 min.", "HSE06 single point with band energies (76 atoms, 12 k-points, bands at 3 k-points): 43 s on 16 vCPUs (AMD EPYC).", "HSE06 single point, 4 runs (152 atoms, 4 k-points, cell with vacuum): 1.9 to 2.2 min each on 16 vCPUs (Intel Xeon), summing to 8.0 min.", "Together these used 24 vCPU-hours.", "These runs were for 5 cuts of its faces together."]}}